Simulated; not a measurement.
{"formula": "Ni2CuAgN", "space_group": "P4/mmm", "property": "Bader charges", "method": {"name": "r²SCAN, with Bader's analysis of the density", "program": "our DFT code", "known_error": "In our tests on over 100 crystals, our DFT code's and VASP's mean charges of an element differed by 0.01 e in the median, and by about 0.3 e at most, in perchlorates, where our DFT code's match a calculation with all the electrons."}, "notes": ["A Bader charge is not an oxidation state: in a salt it's usually smaller, and in an alloy it also counts how the atoms share the space.", "Our own script averages the atoms' charges, and gives any maximum of the density on a bond between two like atoms of a non-metal or metalloid to those atoms.", "Electrons between the atoms, as in an electride, count as an atom's unless the density has a maximum there."], "caution": "The crystal's structure or ground state is in some doubt; see the notes after the results.", "structure": {"cell": {"a": 3.758, "c": 3.947}, "sites": [["Ni", "2e", 0, 0.5, 0.5], ["Cu", "1a", 0, 0, 0], ["Ag", "1c", 0.5, 0.5, 0], ["N", "1b", 0, 0, 0.5]], "relaxed_in": "r²SCAN", "starting_structure": "a calculated one from the Alexandria database"}, "values": {"mean_charges_e": {"Ni": 0.44, "Cu": 0.51, "Ag": -0.13, "N": -1.25}, "mean_basin_volumes_Å3": {"Ni": 10.5, "Cu": 10.2, "Ag": 16.3, "N": 8.2}}, "ground_state": {"method": "r²SCAN", "program": "our DFT code", "energy_above_hull_meV_per_atom": 43, "magnetic_order": "ferromagnetic", "kind_of_order_is_decided_in_this_method": false}, "notes_on_the_results": {"notes": ["The remaining notes are on the crystal's structure and ground state.", "The magnetic order is undecided, since the lowest states are too close to rank with confidence. DFT often gives a metal weak moments that the real one lacks, so this one's may not be real."]}, "run_times": {"this_property": ["Our DFT code, r²SCAN single point with Bader charges (5 atoms, 1,568 k-points, spin-polarised): 66 s on 4 vCPUs (AMD EPYC)."]}}